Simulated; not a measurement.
{"formula": "B4C", "space_group": "Cm", "property": "an insulator's quasiparticle gap, as photoemission measures it", "method": {"name": "G₀W₀, starting from the crystal as relaxed in r²SCAN", "program": "dft", "settings": {"start": "r²SCAN"}, "as_run": ["G₀W₀ from r²SCAN, by the DFT code, on the structure that r²SCAN relaxed in the DFT code, with the screening's full dependence on frequency and without spin–orbit coupling or phonons."], "by_quantity": ["band gap, least direct gap: G₀W₀ from r²SCAN"], "in_general": "One step of many-body perturbation theory corrects a starting functional's band edges for screened exchange and correlation. Excitons, phonons and spin–orbit coupling, which usually lower absorption edges, are left out. Started from r²SCAN it averaged 0.1 eV above 24 simple solids' measured gaps, and started from HSE06 0.3, scattering by 0.2. From r²SCAN, shallow filled d levels left gaps too narrow, by 1.4 eV in CuCl and 0.5 in ZnO, probably partly because our basis is incomplete. The DFT code calculates the quasiparticle levels. Our own scripts extrapolate them in plane waves and k-points, interpolate the corrections onto the crystal's denser bands, and for heavy atoms may estimate spin–orbit coupling from its effect in r²SCAN.", "caveats": ["Real boron carbide has mostly B₁₁C icosahedra and C–B–C chains, and is rhombohedral because the C takes different places in different icosahedra. In this ordered monoclinic model it always takes the same."]}, "notes": ["G₀W₀ from r²SCAN, by the DFT code, on the structure that r²SCAN relaxed in the DFT code, with the screening's full dependence on frequency and without spin–orbit coupling or phonons."], "values": {"band_gap_by_G₀W₀_from_r²SCAN_in_eV": 4.04, "least_direct_gap_by_G₀W₀_from_r²SCAN_in_eV": 4.39, "excess_of_the_least_direct_gap_over_the_band_gap_by_G₀W₀_from_r²SCAN_in_eV": 0.35}, "structure": {"cell": {"a": 8.753, "b": 5.594, "c": 5.045, "beta": 118.8}, "sites": [["B", "2a", 0, 0, 0], ["B", "2a", 0.1852, 0, 0.6568], ["B", "2a", 0.3834, 0, 0.6312], ["B", "2a", 0.6939, 0, 0.8083], ["B", "4b", 0.0249, 0.1625, 0.324], ["B", "4b", 0.1327, 0.2568, 0.1185], ["B", "4b", 0.2509, 0.2543, 0.5141], ["B", "4b", 0.3566, 0.161, 0.304], ["C", "2a", 0.1965, 0, 0.9944], ["C", "2a", 0.5729, 0, 0.9232], ["C", "2a", 0.8177, 0, 0.701]], "relaxed_in": "r²SCAN", "starting_structure": "a calculated one from the Materials Project"}, "notes_on_the_results": {"notes": ["Band gap by G₀W₀: 4.04 eV, indirect, from the zone-boundary point k = (1, 0, 0) to the zone-boundary point k = (0, 0, 0.5). The least direct gap is 4.39 eV, at the zone-boundary point k = (1, 0, 0). Here k is in the reciprocal axes of the conventional cell.", "In r²SCAN, G₀W₀'s two edge states lie 3.22 eV apart. With bare exact exchange in place of r²SCAN's exchange and correlation they would lie 9.5 eV apart, so screening takes back 5.5 eV. The quasiparticles' weights Z are 0.81 at the top and 0.82 at the bottom.", "Convergence: 64 k-points, with the screening and the empty bands cut off at 100 eV, give an unconverged 3.90 eV. Extrapolating the mesh, from 32 and 64 points, changes that by 0.00 eV. Extrapolating the basis, by runs with harder PAW files and cutoffs of up to 400 eV on a coarser mesh, and by a remainder that is fitted to higher cutoffs in small cells, changes it by +0.14 eV. The numerical error is about ±0.05 eV, mostly from the basis."], "on_the_method": {"caveats": ["The numerical error is about ±0.05 eV, mostly from the basis."], "uncertainty_of_the_calculation": {"band gap": "0.05 eV"}}}, "run_times": {"this_calculation": ["G₀W₀@r²SCAN quasiparticle energies with their ground state, 5 runs (15 atoms): from 10 s (4 k-points, 270 bands, 100 eV screening cutoff) to 4.3 min (4×4×4 k-mesh, 270 bands, 100 eV screening cutoff) on 4 vCPUs (Intel Xeon), summing to 8.8 min.", "G₀W₀@r²SCAN quasiparticle energies with their ground state (15 atoms, 4 k-points, 1,990 bands, 400 eV screening cutoff): 8.9 min on 16 vCPUs (Intel Xeon).", "Together these used 3.0 vCPU-hours."]}}